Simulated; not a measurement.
{"formula": "ScPd2Pt5", "space_group": "I4/mmm", "property": "relaxed structure and formation energy", "method": {"name": "r²SCAN", "program": "our DFT code", "known_error": "On alloys and other crystals with few anions or none in our tests, it missed measured formation enthalpies by 0.05 eV per atom and volumes by 1.5% on average. Its competing phases and elements may have used any of our builds. Put on one zero, their energies agreed within 0.13 meV per atom in nine of ten, but about one magnetic run in fifty ended in another state."}, "notes": ["A learned potential took the relaxation's first steps, and DFT finished it. No distortion of lower symmetry was looked for, except any that an order of spins or orbitals brings, so the crystal may be unstable against one.", "The values with spin–orbit coupling rest on a further run, with no atom moved. All the others leave it out. In our tests on six compounds, our DFT code and VASP differed by 0.01 eV per atom on average in the coupling's effect on the formation energy.", "The hull is built from a list of measured and predicted phases of these elements, in the same method. Most of those were relaxed by a learned potential and then loosely by DFT, which in a few left the potential's cell as it was.", "In our tests the cohesive energies of 22 transition metals missed by 0.4 eV per atom on average, and a compound carries its elements' errors in proportion.", "The states at the Fermi level are averaged over about 0.1 eV.", "A label such as Pt1 counts that element's sites, in the structure's order.", "The formation energy is relative to hcp Sc (ferromagnetic in r²SCAN, unlike the real metal; the moments lower that metal by about 40 meV per Sc atom), fcc Pd (ferromagnetic in r²SCAN, unlike the real metal; the moments lower that metal by about 10 meV per Pd atom) and fcc Pt.", "Our list of phases has no other structure of this formula, so none was compared."], "values": {"formation_energy_eV_per_atom": -0.584, "energy_above_hull_meV_per_atom": 0, "cohesive_energy_eV_per_atom": 5.66, "band_gap_eV": 0.0, "states_at_fermi_level_per_eV_per_atom": 1.01, "unenhanced_sommerfeld_coefficient_mJ_per_K2_per_mol_of_atoms": 2.38, "density_g_per_cm3": 16.57, "volume_Å3_per_atom": 15.45, "magnetic_order": "none", "formation_energy_with_spin_orbit_eV_per_atom": -0.563, "band_gap_with_spin_orbit_eV": 0.0, "states_at_fermi_level_with_spin_orbit_per_eV_per_atom": 1.03, "dimensions_of_bonding": 3, "is_polar": false, "nearest_neighbours_Å": {"Pd–Pt": 2.77, "Pt–Pt": 2.79, "Sc–Pt": 2.79}, "neighbours": {"Sc": "12 Pt at 2.79 Å [cuboctahedron]", "Pd": "8 Pt (4 at 2.77 and 4 at 2.86 Å) and 4 Pd at 2.79 Å [cuboctahedron]", "Pt1": "8 Pt at 2.79 Å and 4 Sc at 2.79 Å [cuboctahedron]", "Pt2": "4 Pd (2 at 2.77 and 2 at 2.86 Å), 2 Sc at 2.79 Å and 6 Pt at 2.79 Å [cuboctahedron]"}, "shortest_distances_of_other_pairs_Å": {"Sc–Sc": 3.95}, "lowest_mixture_of_other_formulas": [{"formula": "PdPt", "space_group": "R-3m", "share_of_atoms": 0.5, "formation_energy_eV_per_atom": -0.04, "structure_is_from": "the Materials Project"}, {"formula": "ScPt3", "space_group": "Pm-3m", "share_of_atoms": 0.5, "formation_energy_eV_per_atom": -1.119, "structure_is_from": "the Materials Project"}], "energy_above_that_mixture_meV_per_atom": -5}, "structure": {"cell": {"a": 3.947, "c": 15.871}, "sites": [["Sc", "2a", 0, 0, 0], ["Pd", "4e", 0, 0, 0.254], ["Pt", "2b", 0, 0, 0.5], ["Pt", "8g", 0, 0.5, 0.124]], "relaxed_in": "r²SCAN", "before_relaxation": {"source": "a guess, made by putting other elements into another crystal's structure, and relaxing or resizing it with learned potentials", "space_group": "I4/mmm", "cell": {"a": 3.958, "c": 15.807}, "sites": [["Sc", "2a", 0, 0, 0], ["Pd", "4e", 0, 0, 0.2537], ["Pt", "2b", 0, 0, 0.5], ["Pt", "8g", 0, 0.5, 0.1249]]}}, "notes_on_the_results": {"notes": ["The relaxed crystal is itself among the listed phases, one built by analogy with a form of MgPd₂Pt₅.", "No lower state came from starting with parallel or opposed spins."]}, "run_times": {"relaxation_and_ground_state": ["The learned potential PET-MAD, first guess at the structure, which DFT may not use (8 atoms): 9 s on 4 vCPUs (AMD EPYC).", "Our DFT code, r²SCAN single point, 20 runs (8 atoms): from 7 s (243 k-points, light settings) to 25 s (243 k-points, spin-polarised, light settings) on 4 vCPUs (AMD EPYC), summing to 4.3 min.", "Our DFT code, r²SCAN single point (16 atoms, 196 k-points, spin-polarised, light settings): 11 s on 16 vCPUs (AMD EPYC).", "Our DFT code, r²SCAN relaxation (8 atoms, 400 k-points, 5 steps): 18 s on 4 vCPUs (AMD EPYC).", "Our DFT code, r²SCAN single point with band energies (8 atoms, 400 k-points, bands at 172 k-points): 22 s on 4 vCPUs (AMD EPYC).", "Our DFT code, r²SCAN single point with density of states (8 atoms, 144 k-points, 1,152-point k-mesh for the density of states): 15 s on 4 vCPUs (AMD EPYC).", "Our DFT code, r²SCAN+SOC single point with density of states (8 atoms, 144 k-points, 1,152-point k-mesh for the density of states): 20 s on 16 vCPUs (AMD EPYC).", "Together these used 30 vCPU-minutes."]}}